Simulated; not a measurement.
{"series": "Adatoms on two layers of pseudomorphic Ni on Co(0001)", "what_changes": "the adatom", "about": "These values are gathered from the members' own records, and the series may have further members that aren't given here. A pair of members is compared in the methods that have both. The methods disagree on it if two put it in opposite orders, each by more than any stated margin, and it's otherwise too close to tell if one is within that margin. Signs are counted likewise. A percentage is null where the mean size is within the margin. Agreement between methods doesn't show that they're right.", "quantities": [{"quantity": "barrier for hopping, in the easiest direction, in eV", "methods_and_checks": ["Plane-wave PAW in the DFT code. Sites and paths were searched on a learned potential that was corrected to each member's first method, and were converged in every semilocal one, while any hybrid's values are single points. A barrier for hopping is the highest saddle on the lowest route that was found from the adatom's lowest site to a copy of it, less that site's energy. On flat faces, mostly of metals, r²SCAN+rVV10's barriers have a median error of 26% against 87 measurements, which misses our mark of 20%. No strained, capped, alloyed or partly covered metal was among them."], "members": [{"member": "Co", "RPBE": 0.093, "r²SCAN+rVV10": 0.073}, {"member": "Ni", "RPBE": 0.082, "r²SCAN+rVV10": 0.116}, {"member": "Cu", "RPBE": 0.059, "r²SCAN+rVV10": 0.084}, {"member": "Ru", "RPBE": 0.083, "r²SCAN+rVV10": 0.082}], "agreement": {"margin": 0.02, "r²SCAN+rVV10 against RPBE": {"on_each_member's_sign": {"agree": 4, "disagree": 0}, "on_each_pair's_order": {"agree": 1, "disagree": 0, "too_close_to_tell": 5}, "mean_difference": 0.0095, "mean_absolute_difference_as_percent_of_the_mean_size": 25.2, "mean_absolute_difference_in_changes_between_members_as_percent_of_their_mean_size": null}}}, {"quantity": "adsorption energy, in eV", "methods_and_checks": ["Plane-wave PAW in the DFT code. Sites and paths were searched on a learned potential that was corrected to each member's first method, and were converged in every semilocal one, while any hybrid's values are single points. An adsorption energy is from the clean slab and the free atom, and is negative where the atom binds. Against 26 measured adsorption energies of metal atoms, nearly all on metals, r²SCAN+rVV10's median error is 26% (0.53 eV; always guessing the measured median gives 15%), and it binds too strongly in 21. That misses our mark of 10%."], "members": [{"member": "Co", "RPBE": -3.2, "r²SCAN+rVV10": -3.677}, {"member": "Ni", "RPBE": -3.18, "r²SCAN+rVV10": -3.642}, {"member": "Cu", "RPBE": -2.542, "r²SCAN+rVV10": -3.332}, {"member": "Ru", "RPBE": -4.084, "r²SCAN+rVV10": -4.708}], "agreement": {"margin": 0.02, "r²SCAN+rVV10 against RPBE": {"on_each_member's_sign": {"agree": 4, "disagree": 0}, "on_each_pair's_order": {"agree": 5, "disagree": 0, "too_close_to_tell": 1}, "mean_difference": -0.588, "mean_absolute_difference_as_percent_of_the_mean_size": 18.1, "mean_absolute_difference_in_changes_between_members_as_percent_of_their_mean_size": 24.3}}}]}